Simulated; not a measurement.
{"formula": "Ca12Ag6Ga", "space_group": "Im-3", "property": "orbital make-up of the electronic states", "method": {"name": "r²SCAN, with Löwdin's projections of the states", "program": "our DFT code", "known_error": "In our tests on 61 crystals, our DFT code and VASP agreed within 0.05 eV on a centre and 1 point on a share nine times in ten, but another choice of orbitals often changes a share by 10 to 60% of itself, and typically moves a centre by 0.1 eV, or by 0.3 for an early metal's d and 0.7 for a metal's p."}, "notes": ["Our DFT code projects the states on free atoms' orbitals, made orthogonal by Löwdin's method, and our own script averages over energy, so counts and shares are approximate.", "A shell's centre is the mean energy of the middle 80% of its filled states, over all its element's atoms, and its marks are the means around their 10% and 90% points. Its count includes its share of the bonds, so a formally empty shell has one too.", "Energies are from the Fermi level, and states are counted down to −12 eV, or −17 for Ga 4s and Ga 4p. A shell may have gaps between its marks, so its centre is a mean and needn't be a level. Weight in a distant band can pull a mark far out, and the centre too.", "Densities of states are of both spins, and are converged to about 5%, except beside narrow peaks and in dips. Those at the Fermi level are averaged over about 0.1 eV, so beside a steep edge they take in its tail.", "The empty d shell of Ca is projected on for the shares, and not for the counts.", "The d shell of Ca is wide enough to take in part of the neighbours' states, so its weight at the Fermi level can be too high."], "caution": "Some of these results are doubtful; see the notes after them.", "structure": {"cell": {"a": 10.468}, "sites": [["Ca", "24g", 0, 0.181, 0.2896], ["Ag", "12e", 0.1306, 0, 0.5], ["Ga", "2a", 0, 0, 0]], "relaxed_in": "r²SCAN", "starting_structure": "a calculated one from the Alexandria database"}, "values": {"filled_shells": {"Ag 4d": {"electrons_per_atom": 9.9, "centre_eV": -5.12, "lower_mark_eV": -5.7, "upper_mark_eV": -4.6}, "Ga 4s": {"electrons_per_atom": 1.7, "centre_eV": -5.41, "lower_mark_eV": -5.8, "upper_mark_eV": -2.7}, "Ga 4p": {"electrons_per_atom": 3.7, "centre_eV": -0.98, "lower_mark_eV": -2.1, "upper_mark_eV": -0.2}}, "states_at_the_fermi_level_per_eV_per_atom": 0.78, "mean_states_per_eV_per_atom_in_ranges_from_the_fermi_level": {"−1.5 to 0 eV": 0.51, "−0.3 to 0 eV": 0.64, "0 to 0.3 eV": 0.79, "0 to 1.5 eV": 0.74}, "shares_at_the_fermi_level_percent": {"Ca 3d": 52, "Ga 4p": 7, "Ag 4d": 1, "the rest": 40}, "states_at_the_fermi_level_per_eV_per_atom_of_its_element": {"Ca 3d": 0.64, "Ag 4d": 0.021, "Ga 4s": 0.006, "Ga 4p": 1.03}}, "ground_state": {"method": "r²SCAN", "program": "our DFT code", "energy_above_hull_meV_per_atom": 66, "magnetic_order": "none"}, "notes_on_the_results": {"notes": ["Within 1.5 eV of the Fermi level the density of states, per eV and atom and averaged over about 0.1 eV, is highest (1.36) at the upper end of that range. Within 1.5 eV of the Fermi level it is lowest (0.26) at −1.10 eV.", "The rest of the states lies in shells that aren't named, such as most elements' outer s, or in no orbital, as between the atoms. At the Fermi level it is so large that the named shells are a poor description. Most metals' empty p shells aren't projected on, so their neighbours' counts and shares take in part of that weight."]}, "run_times": {"this_property": ["Our DFT code, r²SCAN single point with density of states, 2 runs (19 atoms, 5×5×5 k-mesh, 9×9×9 k-mesh for the density of states): 38 to 56 s each on 16 vCPUs (Intel Xeon).", "Of these, the runs added for the analysis of the shells (methods run: r²SCAN) used 15 vCPU-minutes.", "Of these, the runs added for the analysis of the Fermi level (methods run: r²SCAN) used 10 vCPU-minutes.", "A calculation may also rest on runs that weren't added for it."]}}